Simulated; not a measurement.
{"material": "amorphous Hf₃₁Al₂₈Ta₂₁Si₂₀ oxide", "family": "amorphous high-κ oxides", "design": {"base": "Hf", "second": "Si", "second_percent": 20, "third": "Al", "third_percent": 28, "fourth": "Ta", "fourth_percent": 21, "nitrogen": 0}, "nominal_atomic_percent": {"Al": 9.44, "Hf": 10.46, "O": 66.27, "Si": 6.75, "Ta": 7.08}, "method": "One cell of this glass, which learned potentials quenched from the melt and DFT then relaxed. One cell's values scatter about the glass's. Springs kept the hot anions from pairing. So fast a quench leaves more disorder than a real glass has, and the composition may really crystallise or unmix. VASP then calculated the cells in r²SCAN+rVV10 at one k-point, without spin. A cell counts as relaxed if no force is over 0.15 eV/Å. A learned potential proposes how the ions follow a strain or a field, and directions in which it slides are pinned. That can leave one cell's modulus a fifth too high. The moduli are Voigt's averages, an upper bound. Neighbours are counted within 1.32 times the cation's usual distance to its three nearest anions, and their means are over the cations. The mean bond length averages each kind of bond's median. The formation energy is from the elements' crystals and molecules, whose runs had their own cutoff and k-meshes, with no correction. The electrons' responses are plain r²SCAN's. The spectrum is of independent electrons on a finer mesh, with the empty bands raised by HSE06's shift. Tauc's line is fitted where α is 30,000 to 200,000 per cm, and no gap is given where it ends well below the cells' lowest transitions. The index is at 633 nm, from ε∞ in a finite field, with that spectrum's dispersion.", "check_against_measurements": {"summary": "Against measurements on dense films and bulk glasses of oxides and oxynitrides, this method's mean error, and its root-mean-square error in a change, were: density 1% low and 5% (45 cases); Young's modulus 18% low and 21% (29 cases); index 1% high and 3% (34 cases); dielectric constant κ 3% low and 37% (76 cases); Tauc gap 13% low and 23% (31 cases, and 1 with no value). Over amorphous materials of all sorts, they were 1% high and 2% for 50 bond lengths, and 1% high and 13% for 53 coordination numbers. No formation energy or thermal conductivity was compared.", "properties": {"density": {"bar": "met", "least_change_taken_as_resolved": "12%"}, "Young's modulus": {"bar": "missed, with an error in a change of 21% (23% among films), against a bar of 11% and 64% for predicting no change", "least_change_taken_as_resolved": "26%"}, "refractive index": {"bar": "missed, with an error in a change of 4.1% among films, against a bar of 3.5% and 19% for predicting no change", "least_change_taken_as_resolved": "7%"}, "dielectric constant κ": {"bar": "missed, with an error in a change of 37% (45% among films), against a bar of 15% and 90% for predicting no change", "least_change_taken_as_resolved": "57%"}, "Tauc gap": {"bar": "missed, with an error in a change of 23%, against a bar of 9% and 39% for predicting no change", "least_change_taken_as_resolved": "26%"}, "mean bond length": {"bar": "missed, with an error in a change of 2.7% among films, against a bar of 2% and 22% for predicting no change", "least_change_taken_as_resolved": "4%"}, "mean coordination number": {"bar": "missed, with an error in a change of 13% (15% among films), against a bar of 10% and 69% for predicting no change", "least_change_taken_as_resolved": "17%"}}}, "atoms_in_the_cell": {"Al": 9, "Hf": 10, "O": 65, "Si": 7, "Ta": 7}, "density_g_per_cm3": 6.091, "youngs_modulus_gpa": 106.032, "mean_coordination": 5.273, "mean_bond_length_angstrom": 1.94, "formation_energy_ev_per_atom": -3.257, "static_dielectric_constant": 11.359, "refractive_index": 1.866, "tauc_gap_ev": 5.006, "bulk_modulus_gpa": 85.168, "shear_modulus_gpa": 41.018, "electronic_dielectric_constant": 3.392, "hse06_gap_between_levels_at_gamma_ev": 4.865, "failures": [], "structure_from_the_learned_potential": {"cubic_cell_side_angstrom": 10.778, "positions_angstrom": {"Al": [[1.217, 3.151, 8.525], [1.15, 2.686, 2.374], [9.218, 4.019, 3.88], [9.572, 1.389, 2.08], [4.701, 5.809, 0.218], [3.82, 0.67, 1.319], [7.604, 0.234, 7.836], [5.624, 8.467, 1.76], [7.164, 4.948, 6.651]], "Hf": [[4.331, 3.781, 6.94], [2.602, 1.451, 5.65], [0.678, 0.533, 10.453], [6.559, 2.187, 5.044], [7.054, 6.81, 3.944], [1.935, 6.75, 8.718], [0.203, 9.581, 7.002], [2.634, 8.91, 4.688], [2.708, 8.704, 0.918], [7.733, 5.414, 1.01]], "O": [[5.65, 5.661, 7.273], [2.4, 9.12, 2.796], [1.056, 4.164, 1.389], [6.453, 0.272, 6.43], [4.005, 0.442, 8.618], [5.772, 3.294, 3.594], [8.625, 8.689, 10.587], [0.465, 1.396, 1.438], [2.943, 7.037, 4.292], [3.54, 4.606, 3.237], [8.058, 5.929, 5.53], [1.284, 1.356, 4.12], [4.009, 6.284, 9.241], [7.048, 10.135, 1.376], [8.26, 3.043, 4.962], [8.752, 9.735, 7.24], [1.583, 4.697, 9.471], [8.136, 5.163, 2.979], [8.14, 1.896, 8.054], [2.011, 8.283, 7.176], [2.27, 2.825, 7.044], [10.766, 7.332, 9.001], [2.35, 10.559, 6.65], [5.164, 8.741, 8.644], [9.819, 7.63, 6.491], [9.562, 6.266, 0.794], [5.767, 4.609, 1.202], [3.389, 5.077, 5.846], [8.508, 4.903, 7.783], [0.336, 10.255, 8.784], [6.409, 6.297, 10.242], [8.305, 3.97, 10.417], [6.325, 3.426, 6.625], [2.951, 2.205, 2.251], [4.505, 9.763, 1.271], [6.99, 7.231, 1.912], [4.443, 8.842, 6.249], [7.847, 1.815, 2.045], [4.416, 1.855, 0.131], [5.677, 8.6, 3.572], [9.318, 0.372, 0.396], [2.721, 8.622, 9.484], [4.319, 3.172, 8.783], [10.569, 0.579, 6.084], [0.573, 9.083, 0.634], [1.098, 5.924, 7.057], [7.357, 8.458, 5.374], [7.476, 7.519, 7.856], [5.406, 5.993, 4.401], [9.705, 0.222, 3.418], [6.756, 0.326, 3.932], [10.176, 2.942, 2.926], [4.402, 2.24, 5.615], [10.562, 2.339, 9.508], [2.111, 1.931, 9.545], [7.237, 10.598, 9.482], [0.685, 9.493, 4.818], [5.255, 1.319, 2.225], [10.411, 4.896, 4.9], [4.0, 10.611, 4.551], [1.664, 6.647, 0.224], [4.374, 7.319, 1.09], [3.443, 4.622, 0.587], [2.462, 10.723, 0.417], [10.568, 3.834, 7.611]], "Si": [[6.746, 0.714, 2.319], [0.065, 0.26, 4.508], [3.789, 5.695, 4.43], [8.312, 8.251, 6.695], [1.875, 4.976, 0.327], [8.062, 10.213, 0.007], [3.748, 1.843, 9.471]], "Ta": [[5.795, 6.988, 8.62], [10.163, 5.528, 6.577], [5.659, 9.807, 5.074], [3.498, 9.498, 7.988], [10.25, 7.757, 10.724], [4.562, 3.379, 2.173], [9.05, 3.264, 8.852]]}}, "structure_relaxed_by_dft": {"cubic_cell_side_angstrom": 10.73, "positions_angstrom": {"Al": [[1.216, 3.132, 8.472], [1.133, 2.664, 2.388], [9.179, 4.005, 3.849], [9.52, 1.372, 2.044], [4.682, 5.75, 0.21], [3.781, 0.643, 1.358], [7.54, 0.216, 7.827], [5.595, 8.415, 1.734], [7.133, 4.989, 6.63]], "Hf": [[4.342, 3.796, 6.939], [2.649, 1.469, 5.579], [0.678, 0.556, 10.395], [6.564, 2.184, 5.058], [7.027, 6.788, 3.907], [1.919, 6.732, 8.64], [0.169, 9.522, 6.967], [2.623, 8.878, 4.679], [2.687, 8.66, 0.906], [7.705, 5.377, 0.996]], "O": [[5.59, 5.661, 7.213], [2.403, 9.119, 2.786], [1.045, 4.137, 1.39], [6.41, 0.255, 6.426], [4.002, 0.472, 8.635], [5.788, 3.254, 3.566], [8.591, 8.633, 10.517], [0.477, 1.362, 1.448], [2.949, 7.011, 4.257], [3.534, 4.574, 3.188], [8.051, 5.936, 5.501], [1.22, 1.401, 4.142], [3.967, 6.242, 9.182], [7.028, 10.053, 1.399], [8.268, 3.045, 4.971], [8.685, 9.663, 7.271], [1.547, 4.69, 9.405], [8.087, 5.139, 2.97], [8.084, 1.867, 7.999], [2.007, 8.272, 7.109], [2.302, 2.789, 7.034], [10.707, 7.319, 8.92], [2.357, 10.562, 6.617], [5.135, 8.728, 8.641], [9.783, 7.61, 6.434], [9.532, 6.222, 0.797], [5.746, 4.567, 1.189], [3.34, 5.0, 5.784], [8.493, 4.906, 7.742], [0.39, 10.209, 8.737], [6.379, 6.251, 10.196], [8.264, 3.942, 10.355], [6.331, 3.452, 6.61], [2.925, 2.156, 2.303], [4.486, 9.702, 1.225], [6.962, 7.196, 1.882], [4.425, 8.809, 6.243], [7.793, 1.803, 2.006], [4.4, 1.893, 0.212], [5.633, 8.546, 3.546], [9.272, 0.369, 0.379], [2.679, 8.583, 9.434], [4.363, 3.193, 8.793], [10.397, 0.553, 6.069], [0.565, 9.051, 0.65], [1.11, 5.917, 6.978], [7.315, 8.428, 5.35], [7.437, 7.435, 7.816], [5.395, 5.943, 4.395], [9.632, 0.2, 3.382], [6.76, 0.315, 3.943], [10.101, 2.919, 2.883], [4.448, 2.252, 5.615], [10.522, 2.322, 9.434], [2.12, 1.977, 9.553], [7.154, 10.55, 9.471], [0.685, 9.478, 4.812], [5.215, 1.252, 2.271], [10.403, 4.891, 4.811], [3.981, 10.588, 4.535], [1.623, 6.624, 0.217], [4.342, 7.26, 1.084], [3.413, 4.582, 0.553], [2.463, 10.678, 0.391], [10.528, 3.794, 7.526]], "Si": [[6.723, 0.688, 2.329], [0.015, 0.277, 4.503], [3.773, 5.653, 4.391], [8.269, 8.192, 6.67], [1.844, 4.947, 0.312], [8.017, 10.146, 0.015], [3.754, 1.878, 9.48]], "Ta": [[5.741, 6.97, 8.592], [10.128, 5.488, 6.503], [5.643, 9.758, 5.053], [3.469, 9.495, 7.959], [10.227, 7.707, 10.669], [4.559, 3.318, 2.148], [8.999, 3.245, 8.778]]}}, "run_times": ["melt and quench on the learned potential PET-MAD-S 1.6 (with VASP's single points, to correct its pressure), 6 runs (98 to 103 atoms): 5,351 to 8,874 s each on 4 vCPUs (AMD EPYC).", "r²SCAN+rVV10 relaxation in VASP, 6 runs (98 to 103 atoms): 341 to 1,074 s each on 16 vCPUs (AMD EPYC, Intel Xeon).", "r²SCAN response to a field in VASP, 4 runs (98 atoms): 947 to 2,157 s each on 16 vCPUs (AMD EPYC, Intel Xeon).", "r²SCAN+rVV10 force constants in VASP, 4 runs (98 atoms): 377 to 840 s each on 16 vCPUs (AMD EPYC, Intel Xeon).", "r²SCAN+rVV10 elastic constants in VASP, 6 runs (98 to 103 atoms): 811 to 1,548 s each on 16 vCPUs (AMD EPYC, Intel Xeon).", "HSE06 levels in VASP, 4 runs (98 atoms): 159 to 214 s each on 16 vCPUs (AMD EPYC, Intel Xeon).", "r²SCAN optical spectrum in VASP, 4 runs (98 atoms): 332 to 738 s each on 16 vCPUs (AMD EPYC, Intel Xeon).", "r²SCAN response to a field in VASP (again, by damped steps, as the Born charges had missed their sum rule) (98 atoms): 1,974 s on 16 vCPUs (AMD EPYC)."]}